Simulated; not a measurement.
{"formula": "Y2CuGe4O12", "space_group": "P-1", "property": "band gap", "method": {"name": "HSE06, without phonons or spin–orbit coupling", "program": "dft", "known_error": "In our tests on nine magnetic oxides of copper, HSE06's gap was always wider than the measured one, by 1.4 eV on average."}, "notes": ["The least direct gap is taken within one spin.", "HSE06's band edges were sought on its k-mesh, at points where the ground state's bands lie at or near their edges, and where its own levels pointed to a narrower gap. So a place that symmetry doesn't fix is usually taken from those bands, and is only rough.", "Excitations within a partly filled d shell can absorb light far below this gap.", "Coordinates of k are in the reciprocal axes of the conventional cell.", "The remaining notes are on the crystal's structure and ground state.", "r²SCAN can choose the wrong magnetic order, or give one to a crystal that really has none."], "caution": "The crystal's structure or ground state is in some doubt; see the notes after the results.", "structure": {"cell": {"a": 4.921, "b": 7.207, "c": 7.931, "alpha": 66.37, "beta": 87.04, "gamma": 77.26}, "sites": [["Y", "2i", 0.0462, 0.7693, 0.4522], ["Cu", "1a", 0, 0, 0], ["Ge", "2i", 0.4201, 0.3829, 0.7954], ["Ge", "2i", 0.4597, 0.1673, 0.2221], ["O", "2i", 0.2168, 0.4232, 0.6074], ["O", "2i", 0.2272, 0.0656, 0.388], ["O", "2i", 0.2532, 0.7743, 0.1916], ["O", "2i", 0.2483, 0.0067, 0.7982], ["O", "2i", 0.2654, 0.3049, 0.0102], ["O", "2i", 0.4163, 0.6551, 0.7142]], "relaxed_in": "r²SCAN", "starting_structure": "a calculated one from the Open Quantum Materials Database"}, "values": {"band_gap_eV": 4.3, "gap_type": "between opposite spins", "valence_top_at": "zone-boundary point k = (0.5, 0, −0.5)", "conduction_bottom_at": "zone-boundary point k = (0, 0.5, 0.5)", "least_direct_gap_eV": 4.61, "least_direct_gap_at": "near k = (−0.11, 0.14, 0.47)", "sizes_of_the_largest_moments_within_atomic_spheres_μB": {"Cu": 0.77}}, "ground_state": {"method": "r²SCAN", "program": "dft", "energy_above_hull_meV_per_atom": 25, "band_gap_eV": 1.93, "magnetic_order": "ferromagnetic", "kind_of_order_is_decided_in_this_method": false}, "notes_on_the_results": {"notes": ["The valence top is in the majority spin, and the conduction bottom in the other.", "The remaining notes are on the crystal's structure and ground state.", "The magnetic order is undecided, since the lowest states are too close to rank with confidence.", "The gap depends on the order: in r²SCAN and on the same k-points, another state, with opposed spins and no net moment, has a gap that is 0.08 eV wider."]}, "run_times": {"this_property": ["HSE06 single point with band energies (19 atoms, 40 k-points, bands at 7 k-points, spin-polarised): 86 s on 16 vCPUs (AMD EPYC)."]}}